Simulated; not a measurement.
{"formula": "Ni2Pd4Pt3", "space_group": "C2/m", "property": "electric field gradients and quadrupole couplings", "method": {"name": "r²SCAN", "program": "our DFT code", "known_error": "These runs use our DFT code's usual PAW data, as the ground state did."}, "notes": ["The gradients are for atoms at rest. Vzz is the tensor's principal value of largest size. A coupling is the size of eQVzz/h, for the isotope's tabulated quadrupole moment Q (Stone, IAEA, INDC(NDS)-0833, 2021). A site's number counts its element's sites in the structure's order.", "Spin–orbit coupling is left out, which can move the gradients at and beside Pt. In our tests it moved some heavy elements' by next to nothing, and Bi's in Bi₂Se₃ by over half.", "The gradients are those of the magnetic state, whose order, uneven filling of the orbitals or slight distortion can give a site a gradient or an asymmetry that the structure's symmetry forbids. Where it makes a site's atoms differ, the largest is given. An NQR line leaves out the hyperfine field of that order, which would split it.", "The remaining notes are on the crystal's structure and ground state.", "r²SCAN can give a metal moments that are too large, or that the real one lacks, and can choose the wrong order."], "caution": "Some of these results are doubtful; see the notes after them.", "structure": {"cell": {"a": 11.656, "b": 3.862, "c": 6.057, "beta": 109.11}, "sites": [["Ni", "4i", 0.3339, 0, 0.0017], ["Pd", "4i", 0.2215, 0, 0.3241], ["Pd", "4i", 0.4466, 0, 0.6713], ["Pt", "2a", 0, 0, 0], ["Pt", "4i", 0.118, 0, 0.6872]], "relaxed_in": "r²SCAN", "starting_structure": "a calculated one from the Alexandria database"}, "values": {"sites": {"Ni": {"Vzz_1e21_V_per_m2": 2.6, "asymmetry": 0.17, "isotope": "61Ni", "quadrupole_coupling_size_MHz": 10.2, "highest_NQR_line_MHz": 5.11}, "Pd1": {"Vzz_1e21_V_per_m2": -0.73, "asymmetry": 0.55, "isotope": "105Pd", "quadrupole_coupling_size_MHz": 11.6, "highest_NQR_line_MHz": 3.31}, "Pd2": {"Vzz_1e21_V_per_m2": 0.66, "asymmetry": 0.42, "isotope": "105Pd", "quadrupole_coupling_size_MHz": 10.6, "highest_NQR_line_MHz": 3.08}, "Pt1": {"Vzz_1e21_V_per_m2": 2.69, "asymmetry": 0.22, "Vzz_axis": "along b"}, "Pt2": {"Vzz_1e21_V_per_m2": -0.99, "asymmetry": 0.6, "Vzz_axis": "at 65° to its shortest bond (to Ni)"}}}, "ground_state": {"method": "r²SCAN", "program": "our DFT code", "energy_above_hull_meV_per_atom": 33, "magnetic_order": "ferromagnetic"}, "notes_on_the_results": {"notes": ["By Löwdin's projections in our DFT code, Pt1's d orbitals hold 9.00 electrons, and dxy + dx²−y² − (dxz + dyz)/2 − dz² is −0.07, with z along the axis of Vzz; Pt2's d orbitals hold 9.03 electrons, and dxy + dx²−y² − (dxz + dyz)/2 − dz² is +0.05, with z along the axis of Vzz. These counts move charge from anions to cations, so they compare only between sites with like neighbours, and to about 0.03 electron. A positive imbalance makes Vzz more positive, but uneven p orbitals, which aren't counted, often outweigh it.", "The gradient at Pd1, Pd2, Pt1 and Pt2 is what is left of large parts that cancel. In our repeats of gradients over 0.3 × 10²¹ V/m² that passed our other checks, our DFT code's and VASP's sizes differed by over a quarter at 3 of 36 sites of Pd.", "The gradient at Ni is less sure than the known error says. In our repeats of gradients over 0.3 × 10²¹ V/m² that passed our other checks, our DFT code's and VASP's sizes differed by over a quarter at 17 of 48 sites of Ni, against 4% of the sites of most other elements.", "At Ni, Pd1 and Pd2, a coarser mesh of k-points may change the gradient by up to a quarter, or by 0.04 × 10²¹ V/m² where it is small.", "We haven't compared a gradient at Pt1 and Pt2 with measurement, so the known error doesn't cover it."]}, "run_times": {"this_property": ["Our DFT code, r²SCAN single point with electric field gradients (9 atoms, 3,402 k-points, spin-polarised): 12 min on 16 vCPUs (Intel Xeon).", "Our DFT code, r²SCAN single point with electric field gradients on a coarser k-mesh as a check (9 atoms, 1,617 k-points, spin-polarised): 3.0 min on 16 vCPUs (Intel Xeon).", "Our DFT code, r²SCAN single point (9 atoms, 864 k-points, spin-polarised): 1.9 min on 16 vCPUs (AMD EPYC).", "Together these used 4.4 vCPU-hours."]}}